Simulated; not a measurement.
{"material": "amorphous SiO₂/largely crystalline HfO₂ with an oxide layer of Ac, at 3.6×10¹⁴ cations/cm²", "family": "thinner and thicker dipole layers between amorphous silica and largely crystalline hafnia", "design": {"dopant": "Ac", "codopant": null, "share": 50, "cations": 4}, "added_cations_1e14_per_cm2": {"Ac": 3.63}, "method": "Learned potentials made this structure. NEP89 quenched the two films, and PET-MAD relaxed them, and then, with every mass set to 25 u, melted the middle of the stack at 5000 K, held it at 3200 K for 4.5 ps, cooled it to 1400 K in 9 ps and then to 100 K, and relaxed it. r²SCAN at 500 eV (PAW, Γ point, dipole correction) then relaxed it for up to 12 steps, towards 0.12 eV/Å. Atoms tagged 0 stayed where the potentials put them, and those tagged 2 moved as one body. The undoped stacks' and crystalline oxides' values were calculated beforehand in the DFT code, with the same PAW files. A threshold shift is the vacuum step of a blank, which is the same stack with a layer of HfO₂, less this stack's. The blank's layer has as many cations as this one. What HSE06 adds to the blank is taken from a blank with eight. No cell was tested for whether bonds still join the silica to the hafnia.", "check_against_measurements": "At this dose the method failed its check. With La, Al and Y, mean shifts from the blank were 0.165 V off, where predicting no shift gives 0.166, though the three came out in the measured order. From the stack with no layer, which wasn't the check's zero, they were 0.05 V off. The measured values were interpolated or scaled from other doses, and the other elements and quantities are unchecked at this one. No measured shift was compared for Ac.", "limits": "There is no silicon channel, gate metal or fixed charge, and the layer was put at the interface by hand. The potentials have no explicit long-range electrostatics. PET-MAD's energies favour large dipoles more than r²SCAN's do, so it probably exaggerates differences between layers. The slab's free faces can set its gap. The melt's height is fixed by an assumed volume for each oxide, which the added thickness mostly repeats.", "note": "This is one small glass. Its step scatters from glass to glass by 0.6 to 1.2 V, depending on the layer, so only the mean of many is a prediction. A state's shares are as the DFT code divides it among the atoms, and another division would give other shares.", "zero_of_the_shifts": "The blank only adds HfO₂ to HfO₂, which should shift nothing, yet its vacuum step lies 0.21 ± 0.05 V from that of the stack with no layer, for an unknown cause. So the zero of these shifts is unsure by about that much, and those from the blank were mostly more negative than the measured ones.", "threshold_shift_of_all_cells_V": {"mean": -0.321, "standard_error": 0.074, "cells": 128, "mean_from_the_stack_with_no_layer": -0.108}, "r2SCAN": {"vacuum_step_hafnia_less_silica_eV": -1.472, "slab_gap_eV": 4.08, "highest_filled_state_shares": {"Si": 0.0, "O": 0.94, "Hf": 0.02, "Ac": 0.03}, "lowest_empty_state_shares": {"Si": 0.0, "O": 0.4, "Hf": 0.6, "Ac": 0.0}, "threshold_shift_V": 0.461, "largest_force_left_eV_per_angstrom": 0.516, "dopants": {"Ac": {"effective_coordination_number": 5.42, "oxygen_bond_angstrom": 2.52, "share_of_its_oxygens_on_Si": 0.45, "share_of_its_oxygens_on_Hf": 0.55}}, "Si_O_Si_bridges": 46, "oxygens_on_one_Si": 4, "O_O_bonds": 0}, "structure_from_the_learned_potentials": {"cell_angstrom": [10.5, 10.5, 28.0], "elements": "Si O Si Si Si O O O O Si O O Si O O O O O Si O O Si O O Si Si O Si O Si O O O O Si O O Si O Si O O O Si Si O Si Si Si O Si O O O Si O O O O O O O O Si O O O O O Si O O Hf O Hf O O O O O O Hf O O O Hf Hf O Hf O O Hf Hf Hf O O Hf O Hf O O Hf Hf Hf O Hf O O O Hf O O Hf Hf Hf O O O O O O Hf O O Hf O O O O O O O O O O Hf O O Hf Hf O O O O O Ac Ac Ac O O O O Ac O", "tags": "0000100111000100000111001101100111011011100001101100001110011011110010002212121222122121222221112111211221222211221221211221112222211111121111111111111111", "positions_angstrom": [[8.664, 9.329, 6.157], [10.185, 8.838, 6.096], [7.684, 6.596, 6.01], [7.259, 2.282, 8.436], [7.797, 8.401, 11.441], [2.057, 10.131, 6.078], [5.978, 1.662, 7.642], [2.693, 5.289, 10.844], [4.262, 6.607, 12.463], [2.851, 2.411, 8.952], [9.453, 3.037, 5.163], [3.985, 9.291, 7.553], [4.941, 5.082, 6.183], [10.157, 0.012, 9.674], [10.035, 4.465, 7.412], [1.264, 8.725, 8.142], [8.048, 9.364, 7.677], [1.68, 3.224, 8.209], [7.469, 8.053, 8.477], [5.798, 0.464, 12.42], [3.736, 7.4, 9.76], [2.153, 9.817, 12.078], [6.226, 5.941, 5.667], [8.746, 0.332, 5.547], [5.318, 4.379, 9.091], [4.021, 6.24, 10.933], [8.416, 2.32, 7.321], [8.982, 0.725, 10.627], [4.223, 3.198, 9.177], [5.539, 1.998, 6.096], [4.389, 0.881, 5.826], [0.507, 6.1, 12.214], [0.127, 7.978, 10.358], [7.889, 1.442, 9.662], [3.386, 0.126, 6.867], [2.34, 2.012, 10.414], [0.387, 4.844, 9.864], [2.026, 5.938, 6.031], [8.166, 9.944, 11.28], [5.17, 9.719, 11.68], [6.796, 3.732, 8.986], [6.88, 1.986, 5.174], [7.811, 8.13, 5.409], [4.512, 8.522, 8.854], [0.859, 4.606, 8.326], [9.332, 1.499, 11.973], [2.329, 2.29, 11.979], [1.22, 8.806, 6.52], [1.193, 4.954, 11.259], [5.263, 5.339, 10.377], [9.922, 4.499, 5.783], [8.8, 5.603, 5.388], [1.813, 5.718, 7.632], [5.887, 7.891, 8.336], [0.056, 7.648, 11.94], [1.168, 3.546, 12.151], [6.292, 8.435, 12.105], [4.932, 5.23, 7.787], [3.539, 5.602, 5.565], [2.019, 9.738, 10.464], [1.823, 0.838, 12.613], [0.9, 5.006, 5.267], [4.968, 9.626, 10.064], [0.736, 9.285, 9.576], [7.865, 7.739, 9.997], [8.974, 7.77, 12.403], [4.967, 3.49, 5.872], [1.839, 7.519, 5.778], [1.043, 8.739, 12.687], [8.409, 1.913, 5.75], [7.998, 6.759, 7.625], [3.024, 1.074, 8.111], [6.19, 5.304, 21.311], [7.302, 3.555, 21.02], [4.693, 0.097, 18.681], [10.023, 0.052, 20.823], [6.443, 1.82, 15.082], [7.632, 1.806, 22.834], [8.639, 8.869, 18.806], [4.823, 1.802, 22.786], [10.022, 3.548, 20.819], [3.526, 0.052, 22.41], [3.699, 9.399, 12.434], [2.054, 0.051, 21.018], [7.303, 0.057, 21.021], [2.03, 8.81, 17.641], [0.938, 1.802, 21.3], [3.45, 5.124, 18.469], [0.94, 8.802, 21.302], [2.381, 8.803, 22.832], [2.381, 1.804, 22.826], [8.778, 3.552, 22.408], [0.94, 5.301, 21.301], [9.952, 3.42, 18.679], [9.058, 2.15, 15.423], [0.667, 8.799, 19.186], [6.191, 8.806, 21.309], [6.129, 5.341, 15.198], [9.83, 7.186, 18.682], [8.434, 3.978, 17.41], [4.774, 0.055, 20.827], [4.57, 7.107, 18.667], [1.911, 5.503, 17.21], [8.777, 0.054, 22.409], [7.634, 5.303, 22.837], [1.946, 1.53, 17.289], [10.075, 1.803, 22.779], [4.824, 5.303, 22.785], [2.052, 7.052, 21.019], [6.187, 1.805, 21.31], [8.513, 10.5, 16.864], [0.702, 1.745, 19.109], [3.526, 7.051, 22.411], [3.524, 3.552, 22.41], [9.734, 0.061, 18.604], [10.021, 7.051, 20.819], [4.824, 8.802, 22.782], [3.475, 2.037, 18.453], [2.381, 5.302, 22.831], [3.205, 7.234, 17.002], [5.864, 1.802, 19.27], [8.78, 7.052, 22.41], [7.634, 8.808, 22.836], [6.06, 0.155, 17.266], [4.795, 3.51, 18.785], [0.867, 3.514, 17.206], [4.773, 7.052, 20.826], [10.076, 5.3, 22.776], [4.773, 3.552, 20.827], [2.053, 3.554, 21.014], [10.076, 8.797, 22.778], [0.362, 5.33, 19.055], [0.687, 7.178, 17.165], [5.912, 8.8, 19.094], [3.253, 10.383, 17.149], [7.177, 8.943, 17.239], [2.327, 2.076, 15.438], [7.302, 7.056, 21.026], [7.583, 1.925, 16.811], [6.917, 5.361, 17.071], [3.595, 2.833, 12.735], [5.992, 5.356, 19.052], [0.706, 10.416, 17.173], [3.398, 8.76, 19.089], [8.356, 6.749, 17.413], [7.795, 0.401, 13.807], [5.134, 7.409, 14.537], [0.48, 3.293, 14.678], [5.816, 7.205, 17.09], [8.682, 1.795, 18.674], [2.293, 4.906, 15.415], [6.939, 8.831, 15.193], [4.591, 3.226, 14.778], [5.869, 3.458, 17.109]]}, "structure_after_r2SCAN": {"cell_angstrom": [10.5, 10.5, 28.0], "elements": "Si O Si Si Si O O O O Si O O Si O O O O O Si O O Si O O Si Si O Si O Si O O O O Si O O Si O Si O O O Si Si O Si Si Si O Si O O O Si O O O O O O O O Si O O O O O Si O O Hf O Hf O O O O O O Hf O O O Hf Hf O Hf O O Hf Hf Hf O O Hf O Hf O O Hf Hf Hf O Hf O O O Hf O O Hf Hf Hf O O O O O O Hf O O Hf O O O O O O O O O O Hf O O Hf Hf O O O O O Ac Ac Ac O O O O Ac O", "tags": "0000100111000100000111001101100111011011100001101100001110011011110010002212121222122121222221112111211221222211221221211221112222211111121111111111111111", "positions_angstrom": [[8.664, 9.329, 6.157], [10.185, 8.838, 6.096], [7.684, 6.596, 6.01], [7.259, 2.282, 8.436], [7.849, 8.547, 11.48], [2.057, 10.131, 6.078], [5.978, 1.662, 7.642], [2.675, 5.327, 10.747], [4.196, 6.556, 12.476], [2.834, 2.402, 8.974], [9.453, 3.037, 5.163], [3.985, 9.291, 7.553], [4.941, 5.082, 6.183], [10.156, 0.058, 9.586], [10.035, 4.465, 7.412], [1.264, 8.725, 8.142], [8.048, 9.364, 7.677], [1.68, 3.224, 8.209], [7.469, 8.053, 8.477], [5.821, 0.703, 12.094], [3.746, 7.442, 9.796], [2.173, 9.907, 12.003], [6.226, 5.941, 5.667], [8.746, 0.332, 5.547], [5.306, 4.367, 9.095], [4.012, 6.25, 10.923], [8.416, 2.32, 7.321], [9.024, 0.81, 10.556], [4.212, 3.19, 9.184], [5.539, 1.998, 6.096], [4.389, 0.881, 5.826], [0.523, 6.152, 12.174], [0.134, 8.035, 10.34], [7.815, 1.337, 9.606], [3.386, 0.126, 6.867], [2.264, 2.047, 10.42], [0.34, 4.888, 9.834], [2.026, 5.938, 6.031], [8.373, 10.054, 11.432], [5.219, 9.896, 11.504], [6.795, 3.728, 8.997], [6.88, 1.986, 5.174], [7.811, 8.13, 5.409], [4.512, 8.522, 8.854], [0.859, 4.606, 8.326], [9.376, 1.804, 11.727], [2.293, 2.354, 11.996], [1.22, 8.806, 6.52], [1.191, 4.996, 11.19], [5.254, 5.341, 10.378], [9.922, 4.499, 5.783], [8.8, 5.603, 5.388], [1.813, 5.718, 7.632], [5.887, 7.891, 8.336], [0.077, 7.721, 11.915], [1.153, 3.64, 12.121], [6.283, 8.618, 11.991], [4.932, 5.23, 7.787], [3.539, 5.602, 5.565], [2.018, 9.807, 10.403], [1.838, 0.876, 12.611], [0.9, 5.006, 5.267], [4.958, 9.713, 9.927], [0.728, 9.334, 9.543], [7.893, 7.913, 10.009], [9.0, 7.784, 12.395], [4.967, 3.49, 5.872], [1.839, 7.519, 5.778], [1.127, 8.772, 12.64], [8.409, 1.913, 5.75], [7.998, 6.759, 7.625], [3.024, 1.074, 8.111], [5.825, 6.269, 20.93], [6.937, 4.519, 20.639], [4.344, 1.072, 18.286], [9.658, 1.016, 20.442], [6.206, 2.721, 14.702], [7.267, 2.77, 22.453], [8.334, 9.842, 18.45], [4.458, 2.766, 22.405], [9.657, 4.512, 20.438], [3.161, 1.016, 22.028], [3.754, 9.535, 12.3], [1.688, 1.015, 20.636], [6.938, 1.021, 20.64], [1.7, 9.791, 17.248], [0.573, 2.766, 20.919], [3.139, 6.116, 18.125], [0.575, 9.766, 20.921], [2.016, 9.767, 22.451], [2.016, 2.769, 22.445], [8.413, 4.516, 22.026], [0.575, 6.265, 20.92], [9.656, 4.378, 18.308], [8.791, 3.127, 15.141], [0.349, 9.775, 18.804], [5.826, 9.77, 20.928], [6.051, 6.226, 14.916], [9.533, 8.16, 18.309], [8.179, 4.956, 17.049], [4.409, 1.019, 20.445], [4.227, 8.072, 18.312], [1.629, 6.479, 16.848], [8.412, 1.018, 22.028], [7.269, 6.267, 22.456], [1.622, 2.497, 16.849], [9.71, 2.767, 22.398], [4.459, 6.268, 22.404], [1.687, 8.016, 20.638], [5.822, 2.769, 20.929], [8.169, 11.443, 16.471], [0.375, 2.702, 18.72], [3.161, 8.015, 22.03], [3.159, 4.516, 22.028], [9.404, 1.034, 18.199], [9.656, 8.015, 20.438], [4.459, 9.766, 22.401], [3.135, 3.013, 18.045], [2.016, 6.266, 22.45], [2.908, 8.223, 16.621], [5.517, 2.762, 18.898], [8.415, 8.017, 22.029], [7.269, 9.773, 22.455], [5.719, 1.068, 16.916], [4.46, 4.458, 18.396], [0.591, 4.522, 16.854], [4.408, 8.017, 20.445], [9.711, 6.264, 22.395], [4.408, 4.516, 20.446], [1.688, 4.518, 20.633], [9.711, 9.762, 22.397], [0.042, 6.303, 18.708], [0.378, 8.142, 16.782], [5.572, 9.746, 18.746], [2.917, 11.36, 16.755], [6.863, 9.866, 16.917], [1.951, 3.068, 15.029], [6.937, 8.02, 20.645], [7.261, 2.909, 16.414], [6.658, 6.291, 16.781], [3.609, 2.926, 12.596], [5.664, 6.286, 18.727], [0.371, 11.38, 16.766], [3.059, 9.742, 18.702], [8.053, 7.731, 17.082], [7.669, 1.13, 13.62], [4.834, 8.139, 14.352], [0.092, 4.379, 14.366], [5.504, 8.105, 16.78], [8.363, 2.762, 18.296], [2.093, 5.921, 15.083], [6.674, 9.659, 14.915], [4.371, 4.228, 14.315], [5.578, 4.394, 16.753]]}, "run_times": ["melt and quench of 2 cells with the learned potential PET-MAD, 64 runs (154 atoms): 1,925 to 4,629 s each on 4 vCPUs (AMD EPYC, Intel Xeon).", "r²SCAN relaxation, 128 runs (154 atoms): 229 to 1,231 s each on 16 vCPUs (AMD EPYC, Intel Xeon).", "HSE06 single point, 4 runs (154 atoms): 626 to 1,275 s each on 16 vCPUs (AMD EPYC)."]}